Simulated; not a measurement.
{"formula": "In3PaF8", "space_group": "Pm-3m", "property": "band gap", "method": {"name": "HSE06, without phonons or spin–orbit coupling, but for the values that name the coupling", "program": "dft", "known_error": "In our three tests on gaps that end in an empty f level, HSE06 without spin–orbit coupling lay 0 to 1.1 eV above the measured optical gap."}, "notes": ["The change that spin–orbit coupling makes to the gap is from HSE06 made self-consistent with it.", "The remaining notes are on the crystal's structure and ground state.", "Few compounds of Pa have been made, so a missing competing phase is likelier than usual."], "values": {"band_gap_eV": 2.92, "gap_type": "indirect", "valence_top_at": "X", "conduction_bottom_at": "R", "least_direct_gap_eV": 3.06, "least_direct_gap_at": "R", "band_gap_with_spin_orbit_eV": 2.86, "least_direct_gap_with_spin_orbit_eV": 2.99}, "structure": {"cell": {"a": 6.091}, "sites": [["In", "3c", 0, 0.5, 0.5], ["Pa", "1a", 0, 0, 0], ["F", "8g", 0.2105, 0.2105, 0.2105]], "relaxed_in": "r²SCAN", "starting_structure": "a calculated one from the Alexandria database"}, "ground_state": {"method": "r²SCAN", "program": "dft", "energy_above_hull_meV_per_atom": 67, "band_gap_eV": 2.29, "band_gap_with_spin_orbit_eV": 2.15, "magnetic_order": "none"}, "run_times": {"this_property": ["HSE06 single point with band energies, 2 runs (12 atoms, bands at 2 k-points): 31 s (3×3×3 k-mesh) and 69 s (54 k-points) on 16 vCPUs (Intel Xeon).", "HSE06+SOC single point with band energies (12 atoms, 3×3×3 k-mesh, bands at 2 k-points): 2.0 min on 16 vCPUs (AMD EPYC).", "Together these used 59 vCPU-minutes."]}}